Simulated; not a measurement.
{"formula": "RbZn(HSeO3)2Cl", "space_group": "P2/c", "property": "spin–orbit splittings at the band edges", "method": {"name": "r²SCAN with spin–orbit coupling", "program": "dft", "known_error": "In our tests on 11 semiconductors with no atom heavier than tellurium, r²SCAN's split-off energies were typically 5% under the measured ones (in Carrier and Wei, arXiv:cond-mat/0403409), while its gaps are usually too narrow, and its spin splittings have had only one test against measurement (Sakano et al., arXiv:1205.3005)."}, "notes": ["The bands, and so the gap, were made self-consistent with spin–orbit coupling, with no atom moved.", "The crystal has an inversion, which with time reversal keeps every level twofold, so no band's spins are split.", "Coordinates of k are in the reciprocal axes of the conventional cell.", "The remaining notes are on the crystal's structure and ground state.", "The gap in r²SCAN is typically 20 to 30% too narrow, by our tests."], "values": {"r²SCAN_gap_without_the_coupling_eV": 4.93, "r²SCAN_gap_with_the_coupling_eV": 4.92, "valence_top_at": "zone-boundary point k = (0, 0.5, 0)", "conduction_bottom_at": "Γ", "valence_spin_splitting_meV": 0, "valence_spin_splitting_coefficient_α_eV_Å": 0, "conduction_spin_splitting_meV": 0, "conduction_spin_splitting_coefficient_α_eV_Å": 0}, "structure": {"cell": {"a": 6.426, "b": 6.157, "c": 10.733, "beta": 103.28}, "sites": [["Rb", "2e", 0, 0.1628, 0.25], ["Zn", "2f", 0.5, 0.5605, 0.25], ["H", "4g", 0.0687, 0.341, 0.589], ["Se", "4g", 0.2954, 0.311, 0.9886], ["Cl", "2f", 0.5, 0.9338, 0.25], ["O", "4g", 0.0326, 0.2155, 0.926], ["O", "4g", 0.2463, 0.4523, 0.1157], ["O", "4g", 0.3135, 0.491, 0.3835]], "relaxed_in": "r²SCAN", "starting_structure": "a measured one from the Crystallography Open Database"}, "ground_state": {"method": "r²SCAN", "program": "dft", "energy_above_hull_meV_per_atom": 0, "magnetic_order": "none"}, "notes_on_the_results": {"notes": ["Without the coupling, neither edge is a threefold level that lies clear of the other bands, so no split-off energy is given."]}, "run_times": {"this_property": ["r²SCAN+SOC single point with band energies (26 atoms, 24 k-points, with a search for the band edges over many further k-points): 31 s on 16 vCPUs (AMD EPYC)."]}}